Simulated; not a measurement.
{"formula": "MgIr2Zn6", "space_group": "R-3m", "property": "electric field gradients and quadrupole couplings", "method": {"name": "r²SCAN", "program": "dft", "known_error": "These runs use's own PAW data, which differ from the ground state's."}, "notes": ["The gradients are for atoms at rest. Vzz is the tensor's principal value of largest size. A coupling is the size of eQVzz/h, for the isotope's tabulated quadrupole moment Q (Stone, IAEA, INDC(NDS)-0833, 2021).", "Spin–orbit coupling is left out, which can move the gradients at and beside Ir. In our tests it moved some heavy elements' by next to nothing, and Bi's in Bi₂Se₃ by over half."], "caution": "Some of these results are doubtful; see the notes after them.", "values": {"sites": {"Mg": {"Vzz_1e21_V_per_m2": -4.08, "asymmetry": 0.0, "isotope": "25Mg", "quadrupole_coupling_size_MHz": 19.6, "highest_NQR_line_MHz": 5.89}, "Ir": {"Vzz_1e21_V_per_m2": -8.03, "asymmetry": 0.0, "Vzz_axis": "along c (along its bonds to Ir and Mg)", "isotope": "191Ir", "quadrupole_coupling_size_MHz": 158, "highest_NQR_line_MHz": 79.2}, "Zn": {"Vzz_1e21_V_per_m2": 5.54, "asymmetry": 0.17, "isotope": "67Zn", "quadrupole_coupling_size_MHz": 16.4, "highest_NQR_line_MHz": 4.88}}}, "structure": {"cell": {"a": 7.326, "c": 8.093}, "sites": [["Mg", "3a", 0, 0, 0], ["Ir", "6c", 0, 0, 0.3233], ["Zn", "18g", 0.3286, 0, 0.5]], "relaxed_in": "r²SCAN", "starting_structure": "a calculated one from the Alexandria database"}, "ground_state": {"method": "r²SCAN", "program": "dft", "energy_above_hull_meV_per_atom": 96, "magnetic_order": "none"}, "notes_on_the_results": {"notes": ["By Löwdin's projections in the DFT code, Ir's d orbitals hold 8.57 electrons, and dxy + dx²−y² − (dxz + dyz)/2 − dz² is +0.07, with z along the axis of Vzz. These counts move charge from anions to cations, so they compare only between sites with like neighbours, and to about 0.03 electron. A positive imbalance makes Vzz more positive, but uneven p orbitals, which aren't counted, often outweigh it.", "The gradient at Ir is less sure than the known error says.", "At Mg and Zn, a coarser mesh of k-points may change the gradient by up to a quarter, or by 0.04 × 10²¹ V/m² where it is small."]}, "run_times": {"this_property": ["r²SCAN single point with electric field gradients (9 atoms, 3,456 k-points): 49 s on 4 vCPUs (Intel Xeon).", "r²SCAN single point with electric field gradients on a coarser k-mesh as a check (9 atoms, 1,568 k-points): 64 s on 4 vCPUs (Intel Xeon).", "r²SCAN single point (9 atoms, 864 k-points): 46 s on 4 vCPUs (Intel Xeon).", "Together these used 11 vCPU-minutes."]}}